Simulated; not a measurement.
{"fragment": "TaBr5", "formula": "TaBr5", "face": "Al₃Ta(110)", "about": "Part of a network of reactions for the thermal atomic layer deposition of Al3Ta on itself. The slab was cut from the crystal at rev-vdW-DF2's lattice (a = 3.846, c = 8.550 Å), and is 8.1 Å thick, with its lowest 57% of atoms held and Al outermost. In rev-vdW-DF2 it had the lowest surface energy of 23 endings of 9 low-index faces that aren't polar, each in its smallest cell, at chemical potentials midway between those of the film's equilibria with its two neighbouring solids. In rev-vdW-DF2's tests of this slab with Cl, CO and an adatom, a finer k-mesh than the energies' moved an energy of adsorption by up to 0.01 eV (0.7%), a wider cell (where the site was the same) by 0.01 eV (0.6%), and more held layers by 0.04 eV (2.3%), where the percentages are of those energies' mean size.", "method": "Plane-wave PAW DFT. rev-vdW-DF2 made the structures and vibrations, from starts that learned potentials proposed, and r²SCAN+rVV10, optB88-vdW and RPBE are single points on those structures. optB88-vdW is close kin to rev-vdW-DF2, so their agreement shows little, and RPBE has no dispersion, so it binds large fragments too weakly. A star marks what is adsorbed. Each fragment is alone in its cell on a clean face, where a film that grows is crowded and rough. Energies are electronic, with no zero-point energy unless they say so. The slab is Al66Ta18, with its lowest 48 atoms held, in a cell of 1.40 nm² by 25 Å, with a dipole correction. Its k-mesh is 2×2 shifted for structures and 3×3 for energies, which are extrapolated from a Gaussian smearing of 0.2 eV. Each energy had a search for lower electronic states. rev-vdW-DF2's also tested for a magnet, and the other methods have spin only where it found one. Free molecules and solids were relaxed in rev-vdW-DF2 too, in cells and meshes of their own, and each method has one cutoff for them and the slab. Atoms count as bonded within 1.22 times the sum of their covalent radii plus 0.1 Å, and hollows of different stacking aren't told apart. Wavenumbers are with the slab held still, so by the reduced mass the stretch of a bond to one of its atoms is too low, by up to about half where that atom is much the lighter.", "search": "The learned potential PET-MAD relaxed 64 starts, which were made by bringing the free molecule down onto the face, and as that could put its centre on the slab, 48 more that were docked. It then tried 32 changes to the lowest. Another learned potential relaxed 96 more starts. DFT relaxed 5 of the proposed structures.", "known_errors": ["Against 9 binding energies of H, O and small molecules on Ru, Rh and Ir, derived from measurements, the mean absolute error was 0.33 eV (29% of the mean size) in rev-vdW-DF2, 0.49 (43%) in r²SCAN+rVV10, 0.33 (29%) in optB88-vdW and 0.29 (25%) in RPBE. In rev-vdW-DF2, all of them were too strong. RPBE's error is mostly that of NH₃ and two alkanes, which it binds too weakly or not at all. In rev-vdW-DF2, 7 differences between them of over 0.2 eV (0.61 on average) were 25% off, and 100% had the right sign. So rev-vdW-DF2 missed our pass mark (0.2 eV and 25%, with differences under 50% off and 85% right in sign). Trends between faces are barely tested. No measured case had a halogen, a precursor or a large ligand, or was on Mo or a compound.", "In all 26 whole reactions that were checked against tabulated enthalpies (of metal halides, carbonyls and RuO₄), all four methods put the way from the gaseous precursor to the film too far uphill, by a mean 1.6 to 1.9 eV a molecule (47% to 57% of the mean size). Their spread doesn't show this error, and how it's shared among the steps is unknown.", "A random 75 early fragments were searched again, about three times as hard and from another seed. In rev-vdW-DF2 that found a state over 0.1 eV lower (3% of a mean formation energy) in 6 of them, by at most 0.8 eV. The larger ones among them had had about 50 to 65 starts on PET-MAD, where later ones have 112."], "adsorption_energy_eV": {"reaction": "TaBr5(g) → TaBr5*", "rev-vdW-DF2": -2.36, "r²SCAN+rVV10": -2.64, "optB88-vdW": -2.37, "RPBE": -0.93, "range": "1.71 eV, 82% of their mean size (0.28 eV without RPBE)", "signs": "agree"}, "formation_energy_eV": {"reaction": "Ta(solid) + 5 HBr(g) → TaBr5* + 2.5 H2(g)", "rev-vdW-DF2": -6.28, "r²SCAN+rVV10": -6.78, "optB88-vdW": -6.65, "RPBE": -4.64, "range": "2.14 eV, 35% of their mean size (0.50 eV without RPBE)", "signs": "agree"}, "desorption": {"about": "Whole, by detailed balance with an ideal gas, assuming that every collision sticks with no barrier, on 15 sites a nm². It may react sooner. The adsorbate's atoms vibrate harmonically on a rigid slab, with imaginary modes and those under 50 cm⁻¹ raised to that, which understates the entropy of what is loosely bound.", "°C": [200, 300, 400], "rev-vdW-DF2_zero_point_change_on_adsorbing_eV": 0.01, "free_energy_of_adsorption_at_10_Pa_eV": {"rev-vdW-DF2": [-0.97, -0.7, -0.43], "r²SCAN+rVV10": [-1.25, -0.98, -0.71], "optB88-vdW": [-0.98, -0.71, -0.44], "RPBE": [0.46, 0.73, 1.0]}, "log10_rate_constant_per_s": {"rev-vdW-DF2": [-6.8, -2.7, 0.3], "r²SCAN+rVV10": [-9.8, -5.1, -1.8], "optB88-vdW": [-6.9, -2.7, 0.2], "RPBE": [8.4, 9.9, 11.0], "range": [18.2, 15.0, 12.8], "range_without_RPBE": [3.0, 2.4, 2.1]}}, "in_rev-vdW-DF2": {"bonded": "Ta to 4 Al and 1 Ta; Br to 1 Al (×4)", "bonds_to_the_slab_Å": {"Ta1–Ta(s)": [3.04], "Ta1–Al(s)": [3.17, 3.17, 3.17, 3.17], "Br2–Al(s)": [2.46], "Br3–Al(s)": [2.46], "Br4–Al(s)": [2.46], "Br6–Al(s)": [2.46]}, "own_bonds_Å": {"Ta1–Br2": 2.67, "Ta1–Br3": 2.67, "Ta1–Br4": 2.68, "Ta1–Br5": 2.64, "Ta1–Br6": 2.67}, "bader_charge_e": -1.83, "bader_charges_e": {"Ta1": 1.39, "Br2": -0.67, "Br3": -0.67, "Br4": -0.67, "Br5": -0.53, "Br6": -0.67}, "work_function_eV": {"clean": 4.01, "with_it": 4.98}, "d_band_centre_of_the_bonded_atoms_when_clean_eV": 0.47, "moment_of_the_cell_μB": 0.86, "largest_move_of_a_slab_atom_Å": 0.14, "wavenumbers_cm-1": "16 22 36 54 61 63 78 79 88 113 125 147 147 158 164 176 178 184", "poses_and_their_eV_above_it_on_the_structures_mesh": [["Ta to 4 Al and 1 Ta; Br to 1 Al (×4)", 0.0], ["Ta to 3 Al and 1 Ta; Br to 1 Al (×2); Br to 2 Al (×2)", 0.12]], "structure_Å": "Ta1 0.00 0.00 1.92; Br2 1.84 -1.86 2.48; Br3 1.83 1.87 2.48; Br4 -1.84 1.86 2.48; Br5 0.00 0.00 4.56; Br6 -1.83 -1.87 2.48; Ta(s) 0.00 0.00 -1.12; Al(s) -1.39 2.17 0.08; Al(s) 1.40 -2.17 0.08; Al(s) 1.40 2.17 0.08; Al(s) -1.40 -2.16 0.08"}, "run_times": ["a search for a fragment's poses with the learned potential PET-MAD (90 atoms): 463 s on 16 vCPUs (AMD EPYC).", "relaxations with a learned potential, and not DFT (90 atoms): 19 s on one shared H100.", "rev-vdW-DF2 relaxation of a slab, 6 runs (84 to 90 atoms): 35 to 340 s each on 16 vCPUs (AMD EPYC).", "rev-vdW-DF2 single point on a slab, with a search for lower electronic states, 3 runs (84 to 90 atoms): 18 to 587 s each on 16 vCPUs (AMD EPYC, Intel Xeon).", "r²SCAN+rVV10 single point on a slab, with a search for lower electronic states, 2 runs (84 to 90 atoms): 126 to 196 s each on 16 vCPUs (AMD EPYC).", "optB88-vdW single point on a slab, with a search for lower electronic states, 2 runs (84 to 90 atoms): 29 to 179 s each on 16 vCPUs (AMD EPYC).", "RPBE single point on a slab, with a search for lower electronic states, 2 runs (84 to 90 atoms): 28 to 485 s each on 16 vCPUs (AMD EPYC, Intel Xeon).", "rev-vdW-DF2 force constants of an adsorbate by finite differences in the DFT code (90 atoms): 1,701 s on 16 vCPUs (Intel Xeon)."]}